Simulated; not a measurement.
{"formula": "La2Ti2O7", "space_group": "P2_1", "property": "the electronic and static permittivities, Born charges and optical vibrations at Γ", "method": {"name": "the dielectric response, starting from the crystal as relaxed in r²SCANh", "program": "our DFT code", "run_in": "r²SCANh", "by_quantity": ["birefringence: r²SCANh, of the electrons alone, at long wavelengths; in size", "refractive index: r²SCANh, of the electrons alone, at long wavelengths"], "in_general": "Perturbation theory gives the electronic permittivity and, except in most magnets, the Born charges. Where it can't take the ground state's functional, another stands in. Harmonic vibrations give the ions' part. Against measurements, r²SCAN's electronic permittivity was typically 5% off (HSE06's 2%), at worst 31% high or 66% low, and the top frequency 3%. Across 120 crystals, r²SCAN's static permittivity was typically 4% off below 20, and 21% above. Our DFT code gives the electrons' response and force constants. A repeat uses VASP. Our own scripts take slopes where runs give only forces or Berry phases, impose symmetry and sum rules, find the modes, and apply Gonze and Lee's formulas.", "caveats": ["Our DFT code calculated the response to a field and the vibrations at Γ by perturbation theory in r²SCANh, for the relaxed crystal. The force constants come from a coarser k-mesh than usual, and are corrected by the change that r²SCAN shows between the two. The field's k-mesh was a little too coarse. So the response is corrected by two thirds of the change that r²SCAN shows from that mesh to a converged one, since HSE06's electronic permittivity changed by about that share in our tests.", "Those differ slightly, which adds to the error of any difference between the runs, and can by itself fail a check."]}, "values": {"electronic_permittivity": 4.86, "static_permittivity": 57.6, "refractive_index": 2.205, "birefringence": 0.094, "lowest_optical_vibration_at_Γ_in_cm⁻¹": 37, "highest_vibration_at_Γ_without_the_longitudinal_shift_in_cm⁻¹": 812, "highest_vibration_at_Γ_with_the_longitudinal_shift_in_cm⁻¹": 840}, "structure": {"cell": {"a": 7.766, "b": 5.552, "c": 13.052, "beta": 98.57}, "sites": [["La", "2a", 0.1476, 0, 0.082], ["La", "2a", 0.2265, 0.5902, 0.4022], ["La", "2a", 0.279, 0.0955, 0.6144], ["La", "2a", 0.3505, 0.5429, 0.8893], ["Ti", "2a", 0.0318, 0.5842, 0.6192], ["Ti", "2a", 0.0775, 0.0531, 0.8225], ["Ti", "2a", 0.417, 0.5488, 0.1742], ["Ti", "2a", 0.4726, 0.0855, 0.3792], ["O", "2a", 0.0326, 0.3312, 0.5173], ["O", "2a", 0.03, 0.8945, 0.6862], ["O", "2a", 0.0865, 0.793, 0.9074], ["O", "2a", 0.1022, 0.3847, 0.7259], ["O", "2a", 0.1216, 0.2729, 0.93], ["O", "2a", 0.1741, 0.631, 0.1953], ["O", "2a", 0.2234, 0.0513, 0.3929], ["O", "2a", 0.2733, 0.6595, 0.5933], ["O", "2a", 0.3273, 0.0217, 0.8081], ["O", "2a", 0.3836, 0.2784, 0.103], ["O", "2a", 0.4034, 0.7628, 0.0614], ["O", "2a", 0.4383, 0.3991, 0.3153], ["O", "2a", 0.4766, 0.3303, 0.5194], ["O", "2a", 0.489, 0.8909, 0.271]], "relaxed_in": "r²SCANh", "starting_structure": "a measured one from the Crystallography Open Database"}, "notes_on_the_results": {"notes": ["Our DFT code calculated the response to a field and the vibrations at Γ by perturbation theory in r²SCANh, for the relaxed crystal. The force constants come from a coarser k-mesh than usual, and are corrected by the change that r²SCAN shows between the two. The field's k-mesh was a little too coarse. So the response is corrected by two thirds of the change that r²SCAN shows from that mesh to a converged one, since HSE06's electronic permittivity changed by about that share in our tests. Uncorrected, its mean is 4.83.", "Electronic permittivity ε∞, with the ions held: 4.97 along b, and from 4.60 to 5.01 in the plane of a and c, with a mean of 4.86. Well below the gap and above the vibrations, the mean gives a refractive index of 2.205, and the birefringence is 0.094.", "Born charges in e, as means over directions, with their range over an element's sites: La +4.08 to +4.45, Ti +5.41 to +5.58, O −3.01 to −2.54.", "Static permittivity, with the ions free and the cell held: 50.5 along b, and from 39.4 to 83.0 in the plane of a and c, with a mean of 57.6. Of the 52.7 that the ions add to the mean, 7.61 comes from the vibration at 189 cm⁻¹ (kinetic energy 51% Ti and 40% O), 6.05 from that at 118 cm⁻¹ (50% Ti and 42% La) and 5.64 from that at 46 cm⁻¹ (78% La and 15% O). The lowest vibration that adds 0.1 or more is at 37 cm⁻¹ (75% La and 16% O), and adds 4.41. The polar vibrations' mean frequency, weighted by what each adds and taken over inverse squares, is 80 cm⁻¹.", "Optical vibrations at Γ, without the longitudinal shift, run from 37 to 812 cm⁻¹, and number 129. The lowest one's kinetic energy is 75% La and 16% O, and the highest one's 87% O and 13% Ti. With the field that a long polar wave brings, the highest frequency in any direction is 840 cm⁻¹, and that vibration's kinetic energy is 79% O and 20% Ti."]}, "run_times": {"this_calculation": ["Our DFT code, r²SCANh DFPT Γ-point phonons with their ground state (44 atoms, 9 k-points): 2.3 h on 32 vCPUs (AMD EPYC).", "Our DFT code, r²SCAN DFPT Γ-point phonons with their ground state, 2 runs (44 atoms): 3.0 min (18 k-points) and 3.0 min (9 k-points) on 16 vCPUs.", "Our DFT code, r²SCANh single point (44 atoms, 6 k-points): 34 s on 16 vCPUs (AMD EPYC).", "Our DFT code, r²SCANh DFPT permittivity and Born charges with their ground state (44 atoms, 6 k-points): 22 min on 16 vCPUs (Intel Xeon).", "Our DFT code, r²SCAN DFPT permittivity and Born charges with their ground state (44 atoms, 6 k-points): 4.8 min on 16 vCPUs (Intel Xeon).", "Our DFT code, r²SCAN DFPT permittivity and Born charges with their ground state (44 atoms, 18 k-points, further k-points of its own for the field's response): 56 s on 16 vCPUs (Intel Xeon).", "Together these used 81 vCPU-hours."]}}